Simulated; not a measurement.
{"formula": "LaCeH2Se2", "space_group": "P-6m2", "property": "electric field gradients and quadrupole couplings", "method": {"name": "r²SCAN", "program": "dft", "known_error": "In our tests on 74 crystals, none a known magnet or with a U, 83 quadrupole couplings lay typically 10% from the measured ones, but small ones can be far off, and in four salts with nearly degenerate d orbitals Fe's Mössbauer splittings were mostly 1.6 to 3 times too large."}, "notes": ["The gradients are for atoms at rest. Vzz is the tensor's principal value of largest size. A coupling is the size of eQVzz/h, for the isotope's tabulated quadrupole moment Q (Stone, IAEA, INDC(NDS)-0833, 2021). A site's number counts its element's sites in the structure's order.", "Spin–orbit coupling is left out, which can move the gradients at and beside Ce. In our tests it moved some heavy elements' by next to nothing, and Bi's in Bi₂Se₃ by over half.", "The gradients are those of the magnetic state, whose order, uneven filling of the orbitals or slight distortion can give a site a gradient or an asymmetry that the structure's symmetry forbids. Where it makes a site's atoms differ, the largest is given. An NQR line leaves out the hyperfine field of that order, which would split it.", "Our tests had no ²H.", "The remaining notes are on the crystal's structure and ground state.", "r²SCAN leaves the 4f electron of trivalent Ce at the Fermi level, which can make an insulator a metal. A partly filled 4f shell has several states in r²SCAN, and a calculation can end in one that is up to 0.1 eV per atom above the lowest.", "Beside the open 4f shell of trivalent Ce, Eu or Yb, the gap in r²SCAN usually opens at the 4f levels, and was 4 to 8 times too narrow in our tests on five oxides.", "r²SCAN can choose the wrong magnetic order, or give one to a crystal that really has none."], "caution": "The crystal's structure or ground state is in some doubt; see the notes after the results.", "values": {"sites": {"La": {"Vzz_1e21_V_per_m2": 8.17, "asymmetry": 0.03, "Vzz_axis": "along c", "isotope": "139La", "quadrupole_coupling_size_MHz": 40.7, "highest_NQR_line_MHz": 8.72}, "Ce": {"Vzz_1e21_V_per_m2": null}, "H1": {"Vzz_1e21_V_per_m2": -0.36, "asymmetry": 0.03, "isotope": "2H", "quadrupole_coupling_size_MHz": 0.025, "highest_NQR_line_MHz": 0.019}, "H2": {"Vzz_1e21_V_per_m2": -0.39, "asymmetry": 0.01, "isotope": "2H", "quadrupole_coupling_size_MHz": 0.027, "highest_NQR_line_MHz": 0.02}, "Se": {"Vzz_1e21_V_per_m2": 2.87, "asymmetry": 0.06}}}, "structure": {"cell": {"a": 4.093, "c": 8.038}, "sites": [["La", "1a", 0, 0, 0], ["Ce", "1d", "1/3", "2/3", 0.5], ["H", "1b", 0, 0, 0.5], ["H", "1c", "1/3", "2/3", 0], ["Se", "2i", "2/3", "1/3", 0.2524]], "relaxed_in": "r²SCAN", "starting_structure": "a calculated one from the Open Quantum Materials Database"}, "ground_state": {"method": "r²SCAN", "program": "dft", "energy_above_hull_meV_per_atom": 1, "magnetic_order": "antiferromagnetic", "kind_of_order_is_decided_in_this_method": false}, "notes_on_the_results": {"notes": ["In 10²¹ V/m², Vzz comes out as +8.65 (asymmetry 0.05) at Ce. That isn't given as a value, since the f shell may be partly filled, and this calculation can't be relied on for which of its orbitals are filled.", "The remaining notes are on the crystal's structure and ground state.", "The magnetic order is undecided, since the states that were compared may fill their orbitals differently."]}, "run_times": {"this_property": ["r²SCAN single point with electric field gradients (24 atoms, 96 k-points, spin-polarised): 1.8 min on 16 vCPUs (Intel Xeon)."]}}